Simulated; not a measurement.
{"formula": "GeO2", "space_group": "Cc", "property": "second-order optical susceptibility", "method": {"name": "r²SCAN perturbation theory to third order, for the electrons at low frequency with the ions held", "program": "The DFT code, with our own scripts for the figures over directions", "known_error": "In our tests on 17 crystals with gaps over 1.5 eV in r²SCAN, a main entry was typically 15% from the one measured with infrared light and at worst 3 times it, in NaNO₂, and small entries were far rougher."}, "notes": ["The response has local fields but no excitons, and keeps r²SCAN's own gap, which is about 4.3 eV on its k-mesh, though a mesh can miss the band edges.", "d is half of χ⁽²⁾, in Voigt's notation with x along a, y along b and z normal to both. Symmetry, and Kleinman's at low frequency, gives the entries that aren't listed, and all change sign in the inverted crystal.", "A powder's d is Kurtz and Perry's root mean square over orientations, which ignores phase matching. The largest d is a size, without its sign.", "Miller's ratio is the powder's d over the cube of the mean linear susceptibility.", "The remaining notes are on the crystal's structure and ground state.", "The gap in r²SCAN is typically 20 to 30% too narrow, by our tests."], "values": {"powder_d_pm_per_V": 1.31, "largest_d_with_pump_and_harmonic_polarised_alike_pm_per_V": 1.96, "light_polarised_for_that_d": "at θ = 84° from z and φ = 0° from x", "d_pm_per_V": {"d11": 1.89, "d13": -1.3, "d12": -1.08, "d32": -0.7, "d31": 0.47, "d33": 0.24}, "refractive_indices_for_light_polarised": {"at θ = 6° from z and φ = 0° from x": 1.613, "along b": 1.614, "at θ = 84° from z and φ = 180° from x": 1.621}, "miller_ratio_pm_per_V": 0.313}, "measured": ["Measured on GeO2 (α-quartz type, P3121): refractive index 1.695 (in the basal plane).", "Measured on GeO2 (quartz type, P3121): refractive index 1.697 (single crystal, at 589 nm, in the basal plane)."], "structure": {"cell": {"a": 5.12, "b": 8.881, "c": 8.526, "beta": 91.7}, "sites": [["Ge", "4a", 0, 0.1197, 0], ["Ge", "4a", 0.0051, 0.2192, 0.627], ["O", "4a", 0.3322, 0.1265, 0.0503], ["O", "4a", 0.3347, 0.2683, 0.6339], ["O", "4a", 0.404, 0.3148, 0.3158], ["O", "4a", 0.4158, 0.43, 0.0037]], "relaxed_in": "r²SCAN", "starting_structure": "a calculated one from the Alexandria database"}, "ground_state": {"method": "r²SCAN", "program": "dft", "energy_above_hull_meV_per_atom": 90, "magnetic_order": "none"}, "notes_on_the_results": {"notes": ["The remaining notes are on the crystal's structure and ground state.", "The crystal lies 90 meV per atom above another structure of this formula, one from the Materials Project in space group P4_2/mnm."]}, "run_times": {"this_property": ["r²SCAN DFPT Raman tensors and χ⁽²⁾ with their ground state (12 atoms, 18 k-points, 75-point k-mesh for the density and further k-points of its own for the field's response): 27 s on 16 vCPUs (AMD EPYC)."]}}